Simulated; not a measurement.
{"formula": "Cs2La2HfSe6", "space_group": "C2/m", "property": "spin–orbit splittings at the band edges", "method": {"name": "r²SCAN with spin–orbit coupling", "program": "dft", "known_error": "In our tests on 11 semiconductors with no atom heavier than tellurium, r²SCAN's split-off energies were typically 5% under the measured ones (in Carrier and Wei, arXiv:cond-mat/0403409), while its gaps are usually too narrow, and its spin splittings have had only one test against measurement (Sakano et al., arXiv:1205.3005)."}, "notes": ["The bands, and so the gap, were made self-consistent with spin–orbit coupling, with no atom moved.", "The crystal has an inversion, which with time reversal keeps every level twofold, so no band's spins are split.", "Coordinates of k are in the reciprocal axes of the conventional cell.", "The remaining notes are on the crystal's structure and ground state.", "The gap in r²SCAN+rVV10 is typically 20 to 30% too narrow, by our tests.", "With spin–orbit coupling a gap in r²SCAN+rVV10 is usually too narrow, so it needn't be nearer the real one than the gap without."], "structure": {"cell": {"a": 7.378, "b": 12.624, "c": 8.801, "beta": 106.96}, "sites": [["Cs", "4g", 0, 0.1737, 0], ["La", "4h", 0, 0.3335, 0.5], ["Hf", "2c", 0, 0, 0.5], ["Se", "4i", 0.2361, 0, 0.3159], ["Se", "8j", 0.217, 0.1512, 0.6854]], "relaxed_in": "r²SCAN+rVV10", "starting_structure": "a calculated one from the Alexandria database"}, "values": {"r²SCAN_gap_without_the_coupling_eV": 2.25, "r²SCAN_gap_with_the_coupling_eV": 2.12, "valence_top_at": "Γ", "conduction_bottom_at": "zone-boundary point k = (0, 1, 0)", "valence_spin_splitting_meV": 0, "valence_spin_splitting_coefficient_α_eV_Å": 0, "conduction_spin_splitting_meV": 0, "conduction_spin_splitting_coefficient_α_eV_Å": 0}, "ground_state": {"method": "r²SCAN+rVV10", "program": "dft", "energy_above_hull_meV_per_atom": 39, "magnetic_order": "none"}, "notes_on_the_results": {"notes": ["Without the coupling, neither edge is a threefold level that lies clear of the other bands, so no split-off energy is given."]}, "run_times": {"this_property": ["r²SCAN single point, 2 runs (11 atoms): 15 s (24 k-points) and 36 s (100 k-points) on 4 vCPUs (Intel Xeon).", "r²SCAN single point with band energies (11 atoms, 24 k-points, bands at 77 k-points): 14 s on 16 vCPUs (Intel Xeon).", "r²SCAN single point with band energies (11 atoms, 24 k-points, bands at 20 k-points): 28 s on 4 vCPUs (Intel Xeon).", "r²SCAN+SOC single point with band energies (11 atoms, 24 k-points, with a search for the band edges over many further k-points): 37 s on 16 vCPUs (Intel Xeon).", "Together these used 19 vCPU-minutes."]}}